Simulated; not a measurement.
{"formula": "RhGaSb", "space_group": "F-43m", "property": "Mössbauer parameters", "of": {"nucleus": "121Sb"}, "method": {"name": "r²SCAN", "program": "dft", "known_error": "In our tests its isomer shifts missed 16 measured ones by 0.5 mm/s on average, and its quadrupole couplings missed 83 measured ones of various elements, three of them Sb's, by 10% in the median."}, "notes": ["The parameters are for atoms at rest. Velocities are for the γ ray of 37.13 keV.", "The isomer shift is against InSb, from the density at the nucleus by a straight line that is fitted to the measured shifts of 16 sites. In our tests that line put InSb itself at +0.47 mm/s, and not at zero. How well it ranks similar crystals hasn't been tested.", "The values leave out spin–orbit coupling."], "structure": {"cell": {"a": 6.127}, "sites": [["Rh", "4a", 0, 0, 0], ["Ga", "4c", 0.25, 0.25, 0.25], ["Sb", "4d", 0.75, 0.75, 0.75]], "relaxed_in": "r²SCAN", "starting_structure": "a calculated one from the Open Quantum Materials Database"}, "values": {"sites": {"Sb": {"isomer_shift_mm_per_s": 0.63, "quadrupole_coupling_mm_per_s": 0}}}, "ground_state": {"method": "r²SCAN", "program": "dft", "energy_above_hull_meV_per_atom": 118, "magnetic_order": "none"}, "notes_on_the_results": {"notes": ["By Löwdin's projections, Sb's valence shell holds 1.48 s and 3.09 p electrons. These counts move charge from anions to cations, so they compare only between sites with like neighbours, and to about 0.03 electron. In a few test crystals an s electron was worth about −19 mm/s of shift, and a p electron +1."]}, "run_times": {"this_property": ["r²SCAN single point with electric field gradients, 2 runs (3 atoms): 11 s (19×19×19 k-mesh) and 26 s (26×26×26 k-mesh) on 4 vCPUs (AMD EPYC).", "r²SCAN single point (3 atoms, 15×15×15 k-mesh): 10 s on 4 vCPUs (AMD EPYC).", "Together these used 3.1 vCPU-minutes."]}}